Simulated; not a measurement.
{"formula": "CuCoAlSe4", "space_group": "P4_122", "property": "phonon spectrum", "method": {"name": "harmonic phonons by finite displacements in r²SCAN", "program": "The DFT code for the forces and phonopy 4.13 for the interpolation, with our own scripts for the force constants and sums", "known_error": "In our tests on crystals that r²SCAN makes metals without moments, the entropy at 298 K was typically 2% from the measured one and at worst 13% too low (13 crystals), the highest optical frequency at Γ, without any longitudinal shift, typically 4% and at worst 14% (14), and the zone's boundary wasn't tested."}, "notes": ["The force constants are from frozen waves at 6 distinct wavevectors, on a superlattice that is at least 14 Å across.", "The electrons are smeared by 0.15 eV, which weakens any anomaly that comes from the Fermi surface.", "The sums over the modes are given whether or not the crystal survives to each temperature, and leave out anharmonicity, thermal expansion and the electrons' part.", "The k-points can move a metal's low modes far: in our tests a denser mesh raised one by half in one metal, and made a large imaginary one real in another.", "An instability that the Fermi surface causes between the calculated wavevectors could be missed, as could a weak one to a uniform strain.", "The Debye temperature is that of a Debye spectrum with the same mean frequency, and can lie far from the usual one, which rests on the sound waves.", "The dispersion's lines are in the reciprocal axes of the conventional cell, and run from Γ up to the wave that doubles the primitive cell. A point with * is interpolated, which is least sure for the lowest branches, and can make a real mode imaginary."], "structure": {"cell": {"a": 7.229, "c": 10.179}, "sites": [["Cu", "4c", 0.2419, 0.2419, 0.375], ["Co", "4a", 0, 0.2472, 0], ["Al", "4b", 0.5, 0.2517, 0], ["Se", "8d", 0.0186, 0.2384, 0.7658], ["Se", "8d", 0.2384, 0.4799, -0.0008]], "relaxed_in": "r²SCAN", "starting_structure": "a calculated one from the Open Quantum Materials Database"}, "values": {"has_imaginary_modes": false, "highest_frequency_cm-1": 329, "optical_frequencies_at_gamma_cm-1": [69, 72, 73, 73, 97, 97, 99, 100, 100, 104, 105, 105, 106, 106, 109, 114, 114, 124, 124, 124, 124, 128, 128, 133, 140, 140, 142, 146, 148, 149, 155, 155, 160, 161, 161, 161, 177, 179, 180, 181, 181, 189, 189, 194, 197, 197, 202, 203, 203, 204, 214, 217, 217, 218, 221, 223, 225, 227, 227, 232, 232, 239, 239, 239, 243, 248, 248, 248, 255, 257, 257, 265, 276, 277, 280, 292, 292, 310, 317, 317, 326], "frequencies_at_zone_boundary_cm-1": {"Z": [38, 38, 38, 38, 72, 72, 92, 92, 93, 93, 97, 97, 101, 101, 106, 106, 109, 109, 110, 110, 116, 116, 117, 117, 133, 133, 142, 142, 145, 145, 148, 148, 154, 154, 158, 158, 162, 162, 172, 172, 181, 181, 184, 184, 188, 188, 196, 196, 200, 200, 200, 200, 209, 209, 214, 214, 223, 223, 225, 225, 228, 228, 232, 232, 234, 234, 239, 239, 250, 250, 252, 252, 258, 258, 267, 267, 286, 286, 290, 290, 310, 310, 324, 324], "X": [48, 53, 56, 56, 79, 79, 84, 84, 88, 97, 97, 100, 101, 103, 104, 107, 108, 108, 110, 112, 115, 119, 131, 133, 136, 137, 144, 144, 146, 147, 151, 153, 153, 153, 155, 155, 157, 162, 163, 168, 169, 170, 174, 178, 184, 190, 195, 196, 198, 199, 202, 202, 203, 204, 212, 214, 225, 226, 226, 227, 230, 232, 233, 234, 236, 238, 238, 239, 248, 250, 254, 254, 255, 258, 264, 272, 275, 290, 291, 294, 311, 319, 319, 329], "R": [51, 51, 52, 52, 75, 75, 77, 77, 90, 90, 96, 96, 99, 99, 111, 111, 120, 120, 121, 121, 126, 126, 134, 134, 135, 135, 136, 136, 142, 142, 148, 148, 150, 150, 157, 157, 159, 159, 161, 161, 175, 175, 176, 176, 188, 188, 193, 193, 198, 198, 203, 203, 206, 206, 211, 211, 223, 223, 226, 226, 231, 231, 234, 234, 236, 236, 242, 242, 247, 247, 254, 254, 256, 256, 267, 267, 284, 284, 293, 293, 312, 312, 327, 327], "M": [66, 68, 69, 69, 71, 71, 71, 71, 103, 107, 107, 109, 111, 112, 112, 112, 116, 118, 119, 123, 123, 126, 126, 128, 130, 130, 132, 134, 144, 147, 147, 148, 150, 151, 151, 154, 160, 161, 161, 167, 168, 178, 178, 180, 180, 180, 184, 187, 191, 201, 201, 201, 202, 206, 206, 212, 227, 231, 231, 233, 233, 234, 234, 236, 236, 237, 238, 238, 245, 251, 251, 255, 258, 258, 260, 266, 280, 284, 285, 285, 313, 320, 320, 324], "A": [73, 73, 75, 75, 76, 76, 80, 80, 90, 90, 96, 96, 100, 100, 104, 104, 118, 118, 126, 126, 130, 130, 131, 131, 139, 139, 140, 140, 142, 142, 143, 143, 149, 149, 155, 155, 161, 161, 164, 164, 165, 165, 172, 172, 185, 185, 194, 194, 195, 195, 200, 200, 204, 204, 209, 209, 226, 226, 232, 232, 234, 234, 235, 235, 236, 236, 237, 237, 247, 247, 255, 255, 259, 259, 265, 265, 282, 282, 287, 287, 315, 315, 325, 325]}, "dispersion_cm-1": {"(ζ, 0, 0)": {"ζ = 0": [0, 0, 0, 69, 72, 73, 73, 97, 97, 99, 100, 100, 104, 105, 105, 106, 106, 109, 114, 114, 124, 124, 124, 124, 128, 128, 133, 140, 140, 143, 146, 148, 149, 155, 155, 160, 161, 161, 161, 177, 179, 180, 181, 181, 189, 189, 194, 197, 197, 202, 203, 203, 204, 213, 217, 217, 218, 221, 223, 225, 227, 227, 233, 233, 239, 239, 239, 243, 248, 248, 248, 255, 257, 257, 265, 276, 277, 280, 292, 292, 310, 317, 317, 326], "ζ = 1/4*": [25, 27, 53, 69, 72, 78, 80, 89, 91, 93, 96, 99, 100, 101, 102, 108, 110, 112, 112, 115, 117, 122, 129, 133, 134, 135, 138, 139, 141, 142, 145, 150, 151, 155, 155, 158, 159, 162, 165, 167, 176, 178, 180, 182, 187, 189, 195, 196, 198, 201, 201, 203, 203, 207, 214, 215, 222, 222, 227, 227, 228, 229, 232, 233, 237, 238, 239, 241, 248, 249, 252, 254, 255, 259, 264, 275, 277, 285, 291, 293, 310, 318, 318, 327], "ζ = 1/2": [48, 53, 56, 56, 79, 79, 84, 84, 88, 97, 97, 100, 101, 103, 104, 107, 108, 108, 110, 112, 115, 119, 131, 133, 136, 137, 144, 144, 146, 147, 151, 153, 153, 153, 155, 155, 157, 162, 163, 168, 169, 170, 174, 178, 184, 190, 195, 196, 198, 199, 202, 202, 203, 204, 212, 214, 225, 226, 226, 227, 230, 232, 233, 234, 236, 238, 238, 239, 248, 250, 254, 254, 255, 258, 264, 272, 275, 290, 291, 294, 311, 319, 319, 329]}, "(ζ, ζ, 0)": {"ζ = 0": [0, 0, 0, 69, 72, 73, 73, 97, 97, 99, 100, 100, 104, 105, 105, 106, 106, 109, 114, 114, 124, 124, 124, 124, 128, 128, 133, 140, 140, 143, 146, 148, 149, 155, 155, 160, 161, 161, 161, 177, 179, 180, 181, 181, 189, 189, 194, 197, 197, 202, 203, 203, 204, 213, 217, 217, 218, 221, 223, 225, 227, 227, 233, 233, 239, 239, 239, 243, 248, 248, 248, 255, 257, 257, 265, 276, 277, 280, 292, 292, 310, 317, 317, 326], "ζ = 1/4*": [36, 38, 70, 75, 76, 78, 78, 90, 91, 93, 94, 98, 100, 101, 103, 106, 106, 108, 116, 118, 123, 124, 129, 134, 135, 138, 139, 139, 142, 142, 146, 148, 152, 152, 157, 157, 161, 161, 166, 166, 170, 176, 177, 182, 187, 188, 193, 193, 196, 199, 201, 202, 204, 207, 210, 213, 226, 226, 227, 230, 230, 231, 232, 233, 236, 236, 238, 240, 249, 250, 252, 253, 256, 256, 262, 273, 280, 284, 290, 292, 311, 317, 320, 327], "ζ = 1/2": [66, 68, 69, 69, 71, 71, 71, 71, 103, 107, 107, 109, 111, 112, 112, 112, 116, 118, 119, 123, 123, 126, 126, 128, 130, 130, 132, 134, 144, 147, 147, 148, 150, 151, 151, 154, 160, 161, 161, 167, 168, 178, 178, 180, 180, 180, 184, 187, 191, 201, 201, 201, 202, 206, 206, 212, 227, 231, 231, 233, 233, 234, 234, 236, 236, 237, 238, 238, 245, 251, 251, 255, 258, 258, 260, 266, 280, 284, 285, 285, 313, 320, 320, 324]}, "(0, 0, ζ)": {"ζ = 0": [0, 0, 0, 69, 72, 73, 73, 97, 97, 99, 100, 100, 104, 105, 105, 106, 106, 109, 114, 114, 124, 124, 124, 124, 128, 128, 133, 140, 140, 143, 146, 148, 149, 155, 155, 160, 161, 161, 161, 177, 179, 180, 181, 181, 189, 189, 194, 197, 197, 202, 203, 203, 204, 213, 217, 217, 218, 221, 223, 225, 227, 227, 233, 233, 239, 239, 239, 243, 248, 248, 248, 255, 257, 257, 265, 276, 277, 280, 292, 292, 310, 317, 317, 326], "ζ = 1/4*": [19, 19, 38, 55, 57, 84, 85, 95, 96, 97, 98, 101, 102, 102, 105, 106, 108, 109, 109, 110, 117, 118, 121, 121, 131, 134, 138, 140, 143, 145, 149, 149, 151, 152, 157, 160, 160, 161, 166, 177, 179, 180, 180, 186, 188, 192, 192, 196, 198, 198, 201, 205, 206, 211, 214, 217, 220, 222, 224, 225, 227, 227, 231, 233, 237, 237, 238, 242, 248, 249, 250, 254, 255, 262, 263, 271, 280, 285, 290, 292, 310, 312, 321, 326], "ζ = 1/2": [38, 38, 38, 38, 72, 72, 92, 92, 93, 93, 97, 97, 101, 101, 106, 106, 109, 109, 110, 110, 116, 116, 117, 117, 133, 133, 142, 142, 145, 145, 148, 148, 154, 154, 158, 158, 162, 162, 172, 172, 181, 181, 184, 184, 188, 188, 196, 196, 200, 200, 200, 200, 209, 209, 214, 214, 223, 223, 225, 225, 228, 228, 232, 232, 234, 234, 239, 239, 250, 250, 252, 252, 258, 258, 267, 267, 286, 286, 290, 290, 310, 310, 324, 324]}}, "density_of_states": {"bin_width_cm-1": 20, "percent_of_modes": [0, 1, 2, 4, 7, 10, 8, 12, 8, 8, 7, 13, 8, 3, 4, 2, 2]}, "mean_frequency_cm-1": 179, "mean_frequency_by_element_cm-1": {"Cu": 144, "Co": 207, "Al": 253, "Se": 162}, "debye_temperature_of_the_mean_frequency_K": 344, "widest_gap_cm-1": 16, "branch_groups": [{"branches": 80, "range_cm-1": [0, 294], "kinetic_energy_percent": {"Se": 59, "Cu": 15, "Co": 15, "Al": 11}}, {"branches": 4, "range_cm-1": [310, 329], "kinetic_energy_percent": {"Al": 82, "Se": 17}}], "zero_point_energy_meV_per_atom": 33.3, "vibrational_free_energy_meV_per_atom": {"50 K": 33, "100 K": 30, "200 K": 12, "298 K": -16, "600 K": -144, "1000 K": -374}, "vibrational_entropy_J_per_K_mol_atoms": {"50 K": 2.7, "100 K": 9.9, "200 K": 22.8, "298 K": 31.7, "600 K": 48.5, "1000 K": 61.1}, "isochoric_heat_capacity_J_per_K_mol_atoms": {"50 K": 6.1, "100 K": 14.9, "200 K": 21.5, "298 K": 23.3, "600 K": 24.5, "1000 K": 24.8}, "isochoric_specific_heat_at_298_K_J_per_g_K": 0.35, "mean_on_site_force_constant_N_per_m": {"Cu": 88, "Co": 162, "Al": 110, "Se": 139}, "rms_displacement_along_one_axis_at_298_K_Å": {"Cu": 0.098, "Co": 0.082, "Al": 0.098, "Se": 0.084}, "rms_displacement_along_one_axis_at_0_K_Å": {"Cu": 0.046, "Co": 0.041, "Al": 0.054, "Se": 0.04}, "rms_displacement_by_axis_at_298_K_Å": {"Cu": {"c": 0.098, "perpendicular to c": 0.098}, "Co": {"c": 0.081, "perpendicular to c": 0.082}, "Al": {"c": 0.101, "perpendicular to c": 0.095}, "Se": {"c": 0.085, "perpendicular to c": 0.084}}}, "ground_state": {"method": "r²SCAN", "program": "dft", "energy_above_hull_meV_per_atom": 36, "magnetic_order": "none"}, "notes_on_the_results": {"notes": ["The zone's boundary is listed only where a wave doubles the cell. The softest mode there has 66% of its kinetic energy on Se, 15% on Cu and 13% on Co, and moves the atoms mostly perpendicular to c.", "The remaining notes are on the crystal's structure and ground state.", "The ground state's Fermi level lies about 0.6 eV below a gap of about 0.7 eV, with 4 holes between them for every 28 atoms."]}, "run_times": {"this_property": ["r²SCAN single point, 101 runs: from 44 s (28 atoms, 128 k-points) to 6.7 min (56 atoms, 64 k-points) on 16 vCPUs, summing to 4.6 h.", "phonopy, phonon spectrum and thermal properties from given force constants (28 atoms): 2 s on 4 vCPUs (AMD EPYC).", "phonopy, phonon density of states from given force constants (28 atoms): 1 s on 4 vCPUs (AMD EPYC).", "phonopy, phonon dispersion from given force constants (28 atoms): 2 s on 4 vCPUs (AMD EPYC).", "Together these used 74 vCPU-hours."]}}